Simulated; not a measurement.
{"formula": "Cu2InGaSe4", "space_group": "I-4", "property": "dielectric response", "method": {"name": "r²SCAN perturbation theory, at 0 K", "program": "dft"}, "notes": ["In our tests on crystals that have gaps under 1.5 eV and no Pb or Bi, the electronic permittivity was up to 40% off.", "Our six compounds of Cu had electronic permittivities 15 to 38% too high.", "The indices and the reflectance, at normal incidence, hold well below the gap and above the vibrations, and the polarisability is by Clausius and Mossotti's relation. A single permittivity is a mean over directions, and the single index and the reflectance follow from the mean electronic permittivity. The principal indices are listed lowest first, and the birefringence is their spread.", "Tensors have x along a and y in the plane of a and b, and a Born tensor is that of the atom at its site's listed position, with a row for each direction of the field. An element's sites are numbered in the structure's order.", "The listed frequencies are harmonic, at Γ and transverse, with each degenerate set given once. Stability away from Γ wasn't calculated.", "The static permittivity is for a cell that keeps its shape, so it leaves out any part from a piezoelectric strain.", "The remaining notes are on the crystal's structure and ground state.", "r²SCAN puts Cu's and Ag's filled d levels too high, so such a compound's gap is typically 0.6 to 1.1 eV too narrow, and can close."], "caution": "Some of these results are doubtful; see the notes after them.", "structure": {"cell": {"a": 5.702, "c": 11.402}, "sites": [["Cu", "2a", 0, 0, 0], ["Cu", "2c", 0, 0.5, 0.25], ["In", "2b", 0, 0, 0.5], ["Ga", "2d", 0, 0.5, 0.75], ["Se", "8g", 0.2337, 0.2356, 0.1309]], "relaxed_in": "r²SCAN", "starting_structure": "a calculated one from the Materials Project"}, "values": {"static_permittivity": 13.3, "electronic_permittivity": 10.6, "ionic_permittivity": 2.7, "refractive_index": 3.25, "principal_refractive_indices": [3.245, 3.259, 3.259], "birefringence": 0.014, "reflectance_below_the_gap": 0.281, "electronic_polarisability_Å3_per_formula_unit": 33.7, "static_permittivity_tensor": [[13.1, 0, 0], [0, 13.1, 0], [0, 0, 13.7]], "electronic_permittivity_tensor": [[10.6, 0, 0], [0, 10.6, 0], [0, 0, 10.5]], "born_charges_e": [{"site": "Cu1", "mean": 0.99, "tensor": [[0.94, -0.2, 0], [0.2, 0.94, 0], [0, 0, 1.1]]}, {"site": "Cu2", "mean": 0.99, "tensor": [[1.02, 0.12, 0], [-0.12, 1.02, 0], [0, 0, 0.93]]}, {"site": "In", "mean": 2.89, "tensor": [[2.78, -0.24, 0], [0.24, 2.78, 0], [0, 0, 3.12]]}, {"site": "Ga", "mean": 2.66, "tensor": [[2.61, 0.36, 0], [-0.36, 2.61, 0], [0, 0, 2.74]]}, {"site": "Se", "mean": -1.88, "tensor": [[-1.61, 0.06, -0.06], [0.09, -2.07, 0.77], [-0.09, 0.68, -1.97]]}], "infrared_active_frequencies_cm-1": [61, 73, 83, 86, 143, 161, 181, 183, 208, 221, 232, 232], "permittivity_that_each_adds": [0.01, 0.09, 0.06, 0.01, 0.1, 0.02, 0.5, 0.38, 0.55, 0.22, 0.55, 0.21], "other_optical_frequencies_cm-1": [174, 177, 194], "highest_polar_longitudinal_frequency_cm-1": 244}, "ground_state": {"method": "r²SCAN", "program": "dft", "energy_above_hull_meV_per_atom": 4, "magnetic_order": "none"}, "notes_on_the_results": {"notes": ["The k-mesh may be coarse for the vibrations. It wasn't refined further, since a small error in their forces would change the static permittivity by under 4%.", "The least direct gap is only 0.31 eV in r²SCAN, whose gaps are usually too narrow, so the electronic permittivity and the figures that follow from it may be too large. In our tests r²SCAN's ε∞ was 7% above measurement in GaAs, but 29% in Cu₂O, whose band edge has d states.", "Of the 2.70 that the ions add to the mean permittivity, 0.55 comes from the vibration at 208 cm⁻¹ (kinetic energy 63% Se and 35% In), 0.55 from that at 232 cm⁻¹ (55% Ga and 45% Se) and 0.50 from that at 181 cm⁻¹ (55% Se and 37% Cu). The lowest vibration that adds 0.1 or more is at 143 cm⁻¹ (73% Cu and 12% Se), and adds 0.10. The polar vibrations' mean frequency, weighted by what each adds and taken over inverse squares, is 188 cm⁻¹. That leaves out those under 83 cm⁻¹, which together add only 0.10.", "The lowest optical vibration's kinetic energy is 48% Cu, 35% Se and 15% In, and the highest one's 49% Se and 48% Ga."], "on_the_method": {"known_error": "In our tests against measurements, in r²SCAN, electronic permittivities over 5, in transition metals' compounds, were typically 16% too high (12 crystals), and static ones under 20 in those compounds were 13% off (10, mostly measured at room temperature)."}}, "run_times": {"this_property": ["r²SCAN DFPT Γ-point phonons, permittivity and Born charges with their ground state (8 atoms, 200 k-points, 10×10×10 k-mesh for the density and further k-points of its own for the field's response): 2.6 min on 16 vCPUs (AMD EPYC)."]}}